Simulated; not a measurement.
{"formula": "Rb3YNp2S6", "space_group": "C2/m", "property": "magnetic ordering temperature, exchange couplings and magnons", "method": {"name": "r²SCAN+rVV10 fit to collinear orders' energies, with a classical Monte Carlo", "program": "The DFT code and UppASD 6.0.2", "known_error": "Our tests had too few crystals with such spins to give its error."}, "notes": ["These values belong to the calculated collinear order, which may well not be the real one, and another order would have others.", "The couplings are from the energies of collinear orders, with the relaxed crystal held. 16 runs were made, in cells of up to 24 atoms. The k-meshes have 30 to 63 points.", "The Curie–Weiss temperature is much rougher than an ordering temperature, and can have the wrong sign where couplings compete.", "With the same couplings, quantum spins S would have mean-field and Curie–Weiss temperatures (S + 1)/S times as large as these classical ones.", "The remaining notes are on the crystal's structure and ground state.", "A partly filled 5f shell has several states in r²SCAN, and a calculation can end in one that is up to 0.1 eV per atom above the lowest, with another gap and another ranking of the magnetic orders.", "The ground state's moments on neptunium are the spins alone, without the orbital moments that spin–orbit coupling brings. The real moments on neptunium, and their order, may be quite different, or they may vanish.", "r²SCAN puts the filled 5f levels of neptunium too high and the empty ones too low, so the real gap may be much wider than r²SCAN's.", "The ground state's two gaps alone don't show whether spin–orbit coupling has inverted the bands.", "With spin–orbit coupling a gap in r²SCAN+rVV10 is usually too narrow, unless the bands are inverted, so it needn't be nearer the real one than the gap without.", "r²SCAN+rVV10 can choose the wrong magnetic order, or give one to a crystal that really has none."], "caution": "Some of these results are doubtful; see the notes after them.", "structure": {"cell": {"a": 7.157, "b": 12.395, "c": 7.961, "beta": 107.44}, "sites": [["Rb", "2a", 0, 0, 0], ["Rb", "4g", 0, 0.3326, 0], ["Y", "2d", 0, 0.5, 0.5], ["Np", "4h", 0, 0.1666, 0.5], ["S", "4i", 0.2384, 0, 0.6959], ["S", "8j", 0.2287, 0.3366, 0.6956]], "relaxed_in": "r²SCAN+rVV10", "starting_structure": "a calculated one from the Alexandria database"}, "values": {"curie_temperature_K": null}, "ground_state": {"method": "r²SCAN+rVV10", "program": "dft", "energy_above_hull_meV_per_atom": 0, "magnetic_order": "ferromagnetic", "kind_of_order_is_decided_in_this_method": false}, "notes_on_the_results": {"notes": ["The fit is too poor for any of the figures below to be given as a value. Such a misfit comes from couplings of more than two spins, from orbitals that are filled differently in different orders, or from longer couplings than could be fitted.", "They are fitted to E = −Σ J e·e over pairs of unit vectors, so a positive J favours parallel spins. There are 7 couplings, out to 8.3 Å, which take in those of longer bonds. Of the couplings, 5 are too small to tell from none, and taken as none. The fit has no separate term for one bond within that reach, at 8.26 Å, so its coupling is either missing or taken in by others. The fit misses the energies by 4.1 meV per spin, where those energies span 22 meV per spin. The spins are Np 4.0 μB, by the orders' net moments. Spin–orbit coupling is left out, and the functional describes the f moments of Np badly, so what follows may be far from the truth.", "The chief couplings in meV, each with the first atom's number of such neighbours: Np–Np +3.84 (2 at 4.13 Å), +2.57 (4 at 7.16 Å).", "All of one atom's couplings add up to: Np +18.0 meV.", "In the model this order is stable against every small turn, so no spiral, canting or other order lies lower.", "In a classical Monte Carlo (UppASD) it orders at 38 K, against 69 K in mean field. In one direction its order has next to no stiffness, since its layers or chains are hardly coupled or since couplings cancel, and a lone layer or chain of such spins never quite orders. So the Monte Carlo's figure is only an estimate: the temperature at which the order spreads across the finite sample that was simulated, or across one of its layers. Whether and where the real crystal orders would depend on its anisotropy and on quantum fluctuations, which are left out. The Curie–Weiss temperature is +69 K for these classical spins.", "Magnons, by UppASD's linear spin-wave theory without anisotropy: their band is 18 meV wide, and some spins twist almost freely, at least in one direction, so no stiffness is given for the long waves.", "The remaining notes are on the crystal's structure and ground state.", "The magnetic order is undecided, since the lowest states are too close to rank with confidence.", "The gap depends on the order: in r²SCAN+rVV10 and on the same k-points, another state, with opposed spins and no net moment, has a gap that is 0.14 eV wider."]}, "run_times": {"this_property": ["r²SCAN+rVV10 single point, 16 runs (spin-polarised): from 47 s (12 atoms, 63 k-points) to 32 min (24 atoms, 32 k-points) on 16 vCPUs (Intel Xeon), summing to 72 min.", "UppASD, classical Heisenberg Monte Carlo temperature scan with the model's ground state and spin waves (2 spins and 6 couplings per cell, supercells of some thousands of spins): 31 s on 16 vCPUs (AMD EPYC).", "Together these used 19 vCPU-hours."]}}